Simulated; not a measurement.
{"formula": "AuVSe2", "space_group": "P6_3/mmc", "property": "orbital make-up of the electronic states", "method": {"name": "r²SCAN, with Löwdin's projections of the states", "program": "our DFT code", "known_error": "In our tests on 61 crystals, our DFT code and VASP agreed within 0.05 eV on a centre and 1 point on a share nine times in ten, but another choice of orbitals often changes a share by 10 to 60% of itself, and typically moves a centre by 0.1 eV, or by 0.3 for an early metal's d and 0.7 for a metal's p."}, "notes": ["Our DFT code projects the states on free atoms' orbitals, made orthogonal by Löwdin's method, and our own script averages over energy, so counts and shares are approximate.", "A shell's centre is the mean energy of the middle 80% of its filled states, over all its element's atoms, and its marks are the means around their 10% and 90% points. Its count includes its share of the bonds, so a formally empty shell has one too.", "Energies are from the valence-band top, and states are counted down to −12 eV, or −17 for V 3d and Se 4p. A shell may have gaps between its marks, so its centre is a mean and needn't be a level. Weight in a distant band can pull a mark far out, and the centre too.", "The shares of the highest filled and the lowest empty state are means over any states that are degenerate with them. Those within 0.3 eV can differ, since a flatter band nearby can outweigh that state.", "The rest of the states lies in shells that aren't named, such as most elements' outer s, or in no orbital, as between the atoms. Most metals' empty p shells aren't projected on, so their neighbours' counts and shares take in part of that weight.", "These states are calculated without spin–orbit coupling, which would split Au 5d and Se 4p.", "The remaining notes are on the crystal's structure and ground state.", "r²SCAN can choose the wrong magnetic order, or give one to a crystal that really has none."], "caution": "The crystal's structure or ground state is in some doubt; see the notes after the results.", "structure": {"cell": {"a": 3.502, "c": 15.716}, "sites": [["Au", "2a", 0, 0, 0], ["V", "2c", "1/3", "2/3", 0.25], ["Se", "4e", 0, 0, 0.1545]], "relaxed_in": "r²SCAN", "starting_structure": "a calculated one from the Alexandria database"}, "values": {"filled_shells": {"Au 5d": {"electrons_per_atom": 9.6, "centre_eV": -3.59, "lower_mark_eV": -5.2, "upper_mark_eV": -2.2}, "V 3d": {"electrons_per_atom": 3.8, "centre_eV": -1.91, "lower_mark_eV": -5.4, "upper_mark_eV": -0.2}, "Se 4p": {"electrons_per_atom": 4.5, "centre_eV": -3.76, "lower_mark_eV": -6.3, "upper_mark_eV": -1.7}}, "shares_within_0.3_eV_of_the_valence_band_top_percent": {"V 3d": 76, "Se 4p": 16, "Au 5d": 2, "the rest": 6}, "shares_within_0.3_eV_of_the_conduction_band_bottom_percent": {"V 3d": 68, "Se 4p": 18, "Au 5d": 2, "the rest": 12}, "shares_of_the_highest_filled_state_percent": {"V 3d": 81, "Se 4p": 15, "Au 5d": 1, "the rest": 3}, "shares_of_the_lowest_empty_state_percent": {"V 3d": 62, "Se 4p": 14, "Au 5d": 4, "the rest": 20}}, "ground_state": {"method": "r²SCAN", "program": "our DFT code", "energy_above_hull_meV_per_atom": 69, "magnetic_order": "antiferromagnetic"}, "notes_on_the_results": {"notes": ["The remaining notes are on the crystal's structure and ground state.", "A non-collinear magnetic order, of which none was calculated, is likely to be lower.", "In its magnetic order, a distortion shifts atoms by up to 0.05 Å, which is averaged out in the structure that is given.", "Without a U, the gap in r²SCAN of a compound with moments on an open d shell can be several times too narrow."]}, "run_times": {"this_property": ["Our DFT code, r²SCAN single point with density of states (32 atoms, 75 k-points, 288-point k-mesh for the density of states, spin-polarised): 11 min on 16 vCPUs (AMD EPYC)."]}}